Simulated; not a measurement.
{"formula": "Sr6Sn2N", "space_group": "P-3m1", "property": "Bader charges", "method": {"name": "r²SCAN, with Bader's analysis of the density", "program": "our DFT code", "known_error": "In our tests on over 100 crystals, our DFT code's and VASP's mean charges of an element differed by 0.01 e in the median, and by about 0.3 e at most, in perchlorates, where our DFT code's match a calculation with all the electrons."}, "notes": ["A Bader charge is not an oxidation state: in a salt it's usually smaller, and in an alloy it also counts how the atoms share the space.", "Our own script averages the atoms' charges, and gives any maximum of the density on a bond between two like atoms of a non-metal or metalloid to those atoms.", "The values leave out spin–orbit coupling.", "The remaining notes are on the crystal's structure and ground state.", "r²SCAN can choose the wrong magnetic order, or give one to a crystal that really has none."], "caution": "The crystal's structure or ground state is in some doubt; see the notes after the results.", "structure": {"cell": {"a": 7.426, "c": 6.094}, "sites": [["Sr", "6i", 0.1662, 0.8338, 0.2313], ["Sn", "2d", "1/3", "2/3", 0.75], ["N", "1a", 0, 0, 0]], "relaxed_in": "r²SCAN", "starting_structure": "a calculated one from the Alexandria database"}, "values": {"mean_charges_e": {"Sr": 1.24, "Sn": -2.51, "N": -2.01}, "mean_basin_volumes_Å3": {"Sr": 23.0, "Sn": 63.1, "N": 20.0}, "electrons_outside_the_atoms_per_formula_unit": 0.38}, "ground_state": {"method": "r²SCAN", "program": "our DFT code", "energy_above_hull_meV_per_atom": 34, "magnetic_order": "ferromagnetic", "kind_of_order_is_decided_in_this_method": false}, "notes_on_the_results": {"notes": ["The density has maxima away from the nuclei, whose 0.38 electrons per formula unit belong to no atom.", "The basins leave out 2% of the cell, where the density is under 0.001 electrons per bohr³ or belongs to no atom.", "The remaining notes are on the crystal's structure and ground state.", "The crystal lies 34 meV per atom above another structure of this formula, one from Alexandria in space group Fm-3m.", "The magnetic order is undecided, since a rougher run with opposed spins, which are slight within the atomic spheres, ended near or below parallel spins and wasn't followed up.", "In r²SCAN, a gap as narrow as this crystal's is often half the real one, or less."]}, "run_times": {"this_property": ["Our DFT code, r²SCAN single point with Bader charges (9 atoms, 150 k-points, spin-polarised): 27 s on 4 vCPUs (AMD EPYC)."]}}